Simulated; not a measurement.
{"formula": "ZnGeP2", "space_group": "I-42d", "property": "the electronic and static permittivities, Born charges and optical vibrations at Γ", "method": {"name": "the dielectric response, starting from the crystal as relaxed in r²SCAN0", "program": "our DFT code", "run_in": "r²SCAN0", "by_quantity": ["birefringence: r²SCAN0, of the electrons alone, at long wavelengths; in size", "refractive index: r²SCAN0, of the electrons alone, at long wavelengths"], "in_general": "Perturbation theory gives the electronic permittivity and, except in most magnets, the Born charges. Where it can't take the ground state's functional, another stands in. Harmonic vibrations give the ions' part. Against measurements, r²SCAN's electronic permittivity was typically 5% off (HSE06's 2%), at worst 31% high or 66% low, and the top frequency 3%. Across 120 crystals, r²SCAN's static permittivity was typically 4% off below 20, and 21% above. Our DFT code gives the electrons' response and force constants. A repeat uses VASP. Our own scripts take slopes where runs give only forces or Berry phases, impose symmetry and sum rules, find the modes, and apply Gonze and Lee's formulas.", "caveats": ["Our DFT code calculated the response to a field and the vibrations at Γ by perturbation theory in r²SCAN0, for the relaxed crystal. The force constants come from a coarser k-mesh than usual, and are corrected by the change that r²SCAN shows between the two. The field's k-mesh was a little too coarse. So the response is corrected by two thirds of the change that r²SCAN shows from that mesh to a converged one, since HSE06's electronic permittivity changed by about that share in our tests."]}, "structure": {"cell": {"a": 5.444, "c": 10.674}, "sites": [["Zn", "4a", 0, 0, 0], ["Ge", "4b", 0, 0, 0.5], ["P", "8d", 0.2576, 0.25, 0.125]], "relaxed_in": "r²SCAN0", "starting_structure": "a measured one from the Crystallography Open Database"}, "values": {"electronic_permittivity": 9.01, "static_permittivity": 10.6, "refractive_index": 3.001, "birefringence": 0.03, "lowest_optical_vibration_at_Γ_in_cm⁻¹": 104, "highest_vibration_at_Γ_without_the_longitudinal_shift_in_cm⁻¹": 415, "highest_vibration_at_Γ_with_the_longitudinal_shift_in_cm⁻¹": 424}, "notes_on_the_results": {"notes": ["Our DFT code calculated the response to a field and the vibrations at Γ by perturbation theory in r²SCAN0, for the relaxed crystal. The force constants come from a coarser k-mesh than usual, and are corrected by the change that r²SCAN shows between the two. The field's k-mesh was a little too coarse. So the response is corrected by two thirds of the change that r²SCAN shows from that mesh to a converged one, since HSE06's electronic permittivity changed by about that share in our tests. Uncorrected, its mean is 8.80.", "Electronic permittivity ε∞, with the ions held: 8.95 in the plane of a and b and 9.12 along c, with a mean of 9.01. Well below the gap and above the vibrations, the mean gives a refractive index of 3.001, and the birefringence is 0.030, with the higher index for a field along c.", "Born charges in e, as means over directions: Zn +1.67, Ge +2.11, P −1.89.", "Static permittivity, with the ions free and the cell held: 10.6 in the plane of a and b and 10.7 along c, with a mean of 10.6. Of the 1.62 that the ions add to the mean, 0.44 comes from the vibration at 378 cm⁻¹ (kinetic energy 71% P and 25% Ge), 0.44 from that at 346 cm⁻¹ (75% P and 17% Zn) and 0.29 from that at 398 cm⁻¹ (75% P and 25% Ge). The lowest vibration that adds 0.1 or more is at 333 cm⁻¹ (81% P and 19% Zn), and adds 0.25. The polar vibrations' mean frequency, weighted by what each adds and taken over inverse squares, is 345 cm⁻¹. That leaves out those under 210 cm⁻¹, which together add only 0.02.", "Optical vibrations at Γ, without the longitudinal shift, in cm⁻¹: 104* (×2), 128*, 129, 151* (×2), 210* (×2), 254, 329, 333* (×2), 338, 346*, 378* (×2), 380, 398* (×2), 401, 415*. Those marked * are infrared-active. The lowest one's kinetic energy is 64% Zn, 19% P and 17% Ge, and the highest one's 82% P and 18% Ge. With the field that a long polar wave brings, the highest frequency in any direction is 424 cm⁻¹."]}, "run_times": {"this_calculation": ["Our DFT code, r²SCAN0 DFPT Γ-point phonons with their ground state (8 atoms, 75 k-points): 8.9 min on 16 vCPUs (Intel Xeon).", "Our DFT code, r²SCAN DFPT Γ-point phonons with their ground state, 2 runs (8 atoms): 97 s (75 k-points) and 2.3 min (5×5×5 k-mesh) on 16 vCPUs (Intel Xeon).", "Our DFT code, r²SCAN0 single point (8 atoms, 32 k-points): 15 s on 16 vCPUs (Intel Xeon).", "Our DFT code, r²SCAN0 DFPT permittivity and Born charges with their ground state (8 atoms, 32 k-points): 8.9 min on 16 vCPUs (Intel Xeon).", "Our DFT code, r²SCAN0 DFPT permittivity and Born charges with their ground state (8 atoms, 5×5×5 k-mesh): 4.6 min on 32 vCPUs (AMD EPYC).", "Our DFT code, r²SCAN DFPT permittivity and Born charges with their ground state (8 atoms, 32 k-points): 64 s on 4 vCPUs (Intel Xeon).", "Our DFT code, r²SCAN DFPT permittivity and Born charges with their ground state, 2 runs (8 atoms, 5×5×5 k-mesh): 36 s (6×6×6 k-mesh for the field's response in a reduced basis) and 58 s on 16 vCPUs.", "Together these used 8.8 vCPU-hours."]}}